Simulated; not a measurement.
{"formula": "BaSr2O3", "space_group": "P-3m1", "property": "point defect", "of": {"defect": "La on Ba's site"}, "method": {"name": "r²SCAN supercell at one k-point, searched from several starting structures in PBEsol, relaxed in VASP, given its energies by single points in our DFT code, corrected for its size, and set against HSE06's band edges", "program": "VASP 6.6.1 for the supercells' structures, with our DFT code for their energies, our DFT code for the band edges and the permittivity, and pydefect 0.10.1 for the correction", "known_error": "Twenty donors' levels were 0.15 eV from measured ones on average, but the seven deeper than 0.1 eV were 0.4 off and the worst 1.4; formation energies were 0.5 eV off for Schottky and Frenkel pairs, nearly all in halides, and a like calculation of neutral oxygen vacancies was 0.8 eV off. All those tests but the oxygen vacancies' had VASP's energies for the supercells, and not our DFT code's. The cells weren't relaxed again in our DFT code, which would usually change the energies only slightly."}, "notes": ["Charges from +1 to −1 were calculated, in a supercell of 54 atoms whose images lie 11.2 Å apart. There, at one mean-value k-point, away from Γ, VASP relaxed ten defect structures with PBEsol, and then, with r²SCAN, the best at each charge that the defect held. A relaxation stops, often at its first step in the second functional, once it is predicted to gain under 4 meV more in the first or 8 meV in the second, and that gain is counted. One that runs out of steps may have up to 50 meV left. The size correction (after Kumagai and Oba) uses a static permittivity of 23 to 25 by axis.", "The remaining notes are on the crystal's structure and ground state.", "The gap in r²SCAN is typically 20 to 30% too narrow, by our tests."], "caution": "Some of these results are doubtful; see the notes after them.", "structure": {"cell": {"a": 3.731, "c": 9.195}, "sites": [["Ba", "1a", 0, 0, 0], ["Sr", "2d", "1/3", "2/3", 0.3404], ["O", "1b", 0, 0, 0.5], ["O", "2d", "1/3", "2/3", 0.8189]], "relaxed_in": "r²SCAN", "starting_structure": "a calculated one from the Open Quantum Materials Database"}, "values": {"host_band_gap_eV": 4.16, "stable_charges": [1, 0], "further_charges_may_be_stable": true, "transition_levels": [{"charges": "+1/0", "above_valence_band_eV": 4.14, "below_conduction_band_eV": 0.01, "kind": "shallow donor"}], "formation_energy_with_fermi_level_at_valence_band_top_eV": {"+1": -3.65, "0": 0.49}, "formation_energy_with_fermi_level_in_mid_gap_eV": -1.57, "growth_for_these_energies": {"favours_the_defect": "most", "chemical_potentials_from_elements_at_0_K_eV": {"La": -1.06, "Ba": -0.06}, "in_equilibrium_with": ["the phases into which the crystal would decompose, in its place", "solid BaO from the Materials Project", "solid Ba₂O from our own calculations", "solid BaLa₂O₄ from the Materials Project"]}}, "ground_state": {"method": "r²SCAN", "program": "our DFT code", "energy_above_hull_meV_per_atom": 20, "magnetic_order": "none"}, "notes_on_the_results": {"notes": ["Aligned by the mean electrostatic potential, HSE06's valence-band top lies 0.74 eV below r²SCAN's, and its conduction-band bottom 0.32 eV above r²SCAN's, whose gap is 3.09 eV with the supercell's settings. Unless it is said below, a deep level stays put while those edges move, so its depth changes by that edge's shift.", "The formation energies and levels are from single points in our DFT code with r²SCAN, at the same k-point, on the structures that VASP relaxed: the perfect cell's and the defect's at a charge of +1. The elements' energies are our DFT code's too, as the chemical potentials are. The structures, the spins, the orbitals that decide which states count and the band masses are VASP's. So are r²SCAN's own gap and band edges above.", "The level (+1/0) is shallow: no deeper state of its electron was found by a search that began in PBEsol, and a hydrogen-like model with a calculated band mass of 0.53 free-electron masses binds it by roughly 0.012 eV.", "At a charge of +1, it has 6 O at 2.49 Å, where Ba had 6 O at 2.72 Å.", "These energies put the crystal 20 meV per atom above its competing phases of other formulas, which is within the functional's error, so it is taken as level with them, which narrows the chemical potentials' range or fixes them.", "Where La has a partly filled d or f shell, its levels are less sure, since r²SCAN misplaces such a shell. At a charge of −1 the extra electrons spread widely from each of the search's usual starting structures that settled in PBEsol, whose conduction band lies too low. So four distorted starting structures were relaxed again at a k-point where that band lies 0.46 eV higher. None gave a settled structure with those electrons localised in the gap. A DX centre isn't ruled out.", "O₂ is taken as no richer than at 1000 K and 1 bar, and all else is at 0 K. With the Fermi level less than 3.65 eV above the valence-band top its energy is below zero, so it would form until it had pushed the Fermi level back.", "Only the nearest neighbours are listed, so longer bonds may be left out. HSE06 often makes so wide a gap too narrow, by a few tenths of an eV or, in the widest, by over 2 eV, so levels may lie further from one edge or both than is given, and one just inside the true gap may be missed. The edges' error also passes into the formation energies of charged states, and of those with a shallow or localised carrier."]}, "run_times": {"this_property": ["Our DFT code, r²SCAN single point, 3 runs: from 3 s (6 atoms, 72 k-points) to 44 s (54 atoms, 1 k-point, charged cell) on 4 vCPUs (Intel Xeon), summing to 63 s.", "Our DFT code, HSE06 single point with band energies (6 atoms, 50 k-points, bands at 1 k-point): 14 s on 16 vCPUs (AMD EPYC).", "Our DFT code, r²SCAN single point with band energies (6 atoms, 243 k-points, bands at 4 k-points): 5 s on 4 vCPUs (Intel Xeon 6975P-C).", "Our DFT code, r²SCAN DFPT Γ-point phonons, permittivity and Born charges with their ground state (6 atoms, 72 k-points, further k-points of its own for the field's response): 23 s on 4 vCPUs (Intel Xeon Platinum 8488C).", "pydefect, finite-size charge corrections, 9 runs: 2 to 3 s each on 4 vCPUs (AMD EPYC), summing to 21 s.", "Its runs, timed or not, include those on the perfect crystal, and any on an element, but not those behind its hull of competing phases."]}}